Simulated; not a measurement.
{"formula": "InAlAs2", "space_group": "P-4m2", "property": "infrared spectrum", "method": {"name": "r²SCAN+rVV10, from the harmonic vibrations at Γ and the Born charges, with the response to a field in r²SCAN", "program": "dft", "known_error": "In our tests of r²SCAN on 200 measured infrared and Raman lines of 41 crystals, half of the frequencies were within 1.6% and nine in ten within 7%, soft ones worst, but no intensity was compared with a measurement."}, "notes": ["By symmetry, the optical modes are A1, seen in Raman spectra alone; and 2B2 + 3E, seen in both Raman and infrared spectra.", "Only a few kinds of bond are examined in naming a mode's motion, so it may also stretch others.", "The lines are at their harmonic, transverse frequencies. Stability away from Γ wasn't calculated. Intensities are areas, averaged over directions and for a mole of the formula as it's written. A relative one has the largest as 100, and is null where symmetry forbids the line. Brackets give the direction of the field that is absorbed. Only the main shares of the kinetic energy are given.", "The remaining notes are on the crystal's structure and ground state.", "The gap in r²SCAN+rVV10 is typically 20 to 30% too narrow, by our tests."], "caution": "The crystal's structure or ground state is in some doubt; see the notes after the results.", "values": {"infrared_active_lines": 5, "strongest_line_cm-1": 340, "its_intensity_km_per_mol": 573, "total_intensity_km_per_mol": 1106, "highest_polar_longitudinal_frequency_cm-1": 371, "lines": [{"frequency_cm-1": 75, "symmetry": "E (⊥ c)", "relative_intensity": 1, "raman_active": true, "kinetic_energy": "As 55%, In 28%, Al 18%"}, {"frequency_cm-1": 208, "symmetry": "A1", "relative_intensity": null, "raman_active": true, "kinetic_energy": "As 100%"}, {"frequency_cm-1": 208, "symmetry": "B2 (∥ c)", "relative_intensity": 21, "raman_active": true, "kinetic_energy": "In 60%, As 37%", "motion": "stretches In–As"}, {"frequency_cm-1": 219, "symmetry": "E (⊥ c)", "relative_intensity": 31, "raman_active": true, "kinetic_energy": "As 67%, In 33%", "motion": "stretches In–As"}, {"frequency_cm-1": 340, "symmetry": "E (⊥ c)", "relative_intensity": 100, "raman_active": true, "kinetic_energy": "Al 73%, As 27%", "motion": "stretches Al–As"}, {"frequency_cm-1": 354, "symmetry": "B2 (∥ c)", "relative_intensity": 40, "raman_active": true, "kinetic_energy": "Al 88%", "motion": "stretches Al–As"}]}, "structure": {"cell": {"a": 4.144, "c": 5.875}, "sites": [["In", "1a", 0, 0, 0], ["Al", "1c", 0.5, 0.5, 0.5], ["As", "2g", 0, 0.5, 0.2714]], "relaxed_in": "r²SCAN+rVV10", "starting_structure": "a calculated one, made by putting other elements into a structure from the Materials Project or the Crystallography Open Database and relaxing it with the learned potential PET-OMat"}, "ground_state": {"method": "r²SCAN+rVV10", "program": "dft", "energy_above_hull_meV_per_atom": 12, "magnetic_order": "none"}, "notes_on_the_results": {"notes": ["The Born charges, as means over directions and each element's atoms, are 2.49 for In, 2.19 for Al and −2.34 for As.", "The remaining notes are on the crystal's structure and ground state.", "Another structure of this formula, one from Alexandria in space group I-42d, lies 12 meV per atom below the crystal."]}, "run_times": {"this_property": ["r²SCAN+rVV10 finite-difference Γ-point phonons with their ground state (4 atoms, 216 k-points): 14 s on 16 vCPUs (AMD EPYC).", "r²SCAN DFPT permittivity and Born charges with their ground state (4 atoms, 216 k-points, 1,000-point k-mesh for the density and further k-points of its own for the field's response): 91 s on 4 vCPUs (AMD EPYC).", "Together these used 9.8 vCPU-minutes."]}}